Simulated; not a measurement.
{"formula": "Na3Pu2TiS6", "space_group": "C2/m", "property": "refractive index and optical absorption", "method": {"name": "r²SCAN by independent particles, moved to HSE06's gap, without excitons, local fields, phonons or spin–orbit coupling", "program": "dft", "known_error": "In our test on PbTe, whose gap spin–orbit coupling nearly closes, this method falsely made it a solar cell of 28% efficiency."}, "notes": ["Spin–orbit coupling, which is left out, splits a partly filled f shell, and may change the gap and this spectrum markedly.", "HSE06 can hold up moments and open a false gap in a compound that is really a metal, as many with one d electron or a mixed valence are.", "The onsets share the error of HSE06's gap. We have no test on such magnets, and in our tests on four magnetic dioxides of actinides HSE06 missed the measured gap by 0.3 eV on average.", "Coordinates of k are in the reciprocal axes of the conventional cell.", "The remaining notes are on the crystal's structure and ground state.", "A partly filled 5f shell has several states in r²SCAN, and a calculation can end in one that is up to 0.1 eV per atom above the lowest, with another gap and another ranking of the magnetic orders.", "r²SCAN puts the filled 5f levels of plutonium too high and the empty ones too low, so the real gap may be much wider than r²SCAN's.", "r²SCAN can choose the wrong magnetic order, or give one to a crystal that really has none."], "caution": "Some of these results are doubtful; see the notes after them.", "structure": {"cell": {"a": 6.773, "b": 11.892, "c": 6.983, "beta": 109.25}, "sites": [["Na", "2a", 0, 0, 0], ["Na", "4g", 0, 0.333, 0], ["Pu", "4h", 0, 0.1659, 0.5], ["Ti", "2d", 0, 0.5, 0.5], ["S", "4i", 0.2614, 0, 0.7246], ["S", "8j", 0.2282, 0.3465, 0.7232]], "relaxed_in": "r²SCAN", "starting_structure": "a calculated one from the Alexandria database"}, "values": {"refractive_index_at_long_wavelengths": 2.57, "electronic_permittivity": 6.62, "refractive_index_at_589_nm": 3.03, "refractive_index_at_589_nm_by_polarisation": {"along b": 2.5, "nearly perpendicular to the ab plane": 2.27, "at 5° from a": 4.07}, "birefringence_at_long_wavelengths": 0.596, "birefringence_at_589_nm": 1.795, "abbe_number": null, "onset_of_direct_absorption_at_1_per_μm_eV": 1.68, "onset_above_band_gap_eV": 0.27, "onset_of_direct_absorption_at_10_per_μm_eV": 1.82, "direct_absorption_at_589_nm_per_μm": 22, "efficiency_of_an_ideal_solar_cell_0.5_μm_thick_by_direct_absorption_percent": 23.8}, "ground_state": {"method": "r²SCAN", "program": "dft", "energy_above_hull_meV_per_atom": 32, "magnetic_order": "ferromagnetic", "kind_of_order_is_decided_in_this_method": false}, "notes_on_the_results": {"notes": ["Spin–orbit coupling takes much of r²SCAN's gap, so this spectrum, which lacks it, may be far from the real one.", "Every transition is moved up by 1.33 eV, which makes the least direct gap 1.64 eV, as in HSE06. The band gap in HSE06 is 1.42 eV, and without phonons nothing is absorbed between the two.", "The transition across r²SCAN's least direct gap, at a point near k = (0.44, 0, 0), is forbidden or nearly so: its Kane energy 2|p|²/m is under 0.01 eV. No transition at that point up to 3.0 eV higher has a mean Kane energy of 1 eV.", "Some polarisation reaches 1 per μm at 1.66 eV, and at 1.79 eV all of them do, a spread of 0.14 eV. The first polarisation lies along b and the last at 30° from c, 90° apart.", "Up to 9 eV, the mean ε₂, smoothed by 0.1 eV, has peaks of 6.1 at 2.2 eV, 5.1 at 4.6 eV and 5.6 at 6.3 eV.", "Light of 589 nm lies above the direct gap, so the index there is the real part of a complex one, which we haven't tested and which can change fast with the wavelength. The mean index doesn't rise from 656 nm to 486, where it is 3.28 and 1.89, so it has no Abbe number.", "Sunlight (AM1.5G) offers 32.2 mA/cm² above the band gap of 1.42 eV, of which a film 500 nm thick on a mirror, with no reflection at its front, absorbs 23.3 by direct transitions. With only the radiative loss of a perfect absorber with that gap, a film's efficiency would be 23.8%. That is as uncertain as the absorption near the edge.", "The shift exceeds the gap that it corrects, so the strength of the absorption near the edge is uncertain. Where that absorption is strong, the index is uncertain too, even at long wavelengths. In a magnet one shift for all transitions is crude, and those within an ion's own shell, which colour many such crystals, are missing. With Pu, spin–orbit coupling could lower the edge by anything from almost nothing to about 1.2 eV, and no value from this spectrum is corrected for that. If p, d or f levels of Pu form a band edge, spin–orbit coupling mixes them, which can brighten a weak or forbidden transition, though not one that parity forbids, and can shrink the spread between polarisations. r²SCAN misplaces the f levels of Pu, so the transitions from or to them are unreliable.", "The remaining notes are on the crystal's structure and ground state.", "The ground state's moments on plutonium are the spins alone, without the orbital moments that spin–orbit coupling brings. The real moments on plutonium, and their order, may be quite different, or they may vanish.", "The magnetic order is undecided, since the lowest states are too close to rank with confidence.", "The gap depends on the order: in r²SCAN and on the same k-points, another state, with opposed spins and no net moment, has a gap that is 0.13 eV wider."]}, "run_times": {"this_property": ["HSE06 single point with band energies, 2 runs (12 atoms, 3×3×3 k-mesh, bands at 8 k-points, spin-polarised): 3.7 to 4.6 min each on 16 vCPUs (Intel Xeon).", "PBEsol+U single point, 2 runs (12 atoms, 12 k-points, spin-polarised): 11 to 34 s each on 4 vCPUs (Intel Xeon).", "PBEsol+U search for the lowest filling of the orbitals (12 atoms, 12 k-points, spin-polarised, light settings): 79 s on 4 vCPUs (Intel Xeon).", "r²SCAN single point with independent-particle optics, 2 runs (12 atoms, 480 k-points, spin-polarised): 2.1 min (1 k-point for the optics, 45 empty bands) and 19 min (80 empty bands, k·p interpolation between the k-points) on 16 vCPUs (Intel Xeon).", "Together these used 8.1 vCPU-hours."]}}